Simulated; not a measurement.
{"formula": "YB6", "space_group": "Pm-3m", "property": "sound speeds, the Debye temperature, and rough estimates of the thermal conductivity", "method": {"name": "Christoffel's equation for sound, starting from the crystal as relaxed in vdW-DF2", "program": "VASP 6.6.1", "run_in": "vdW-DF2", "by_quantity": ["Debye temperature, longitudinal speed of sound, transverse speed of sound: vdW-DF2, from the elastic constants"], "in_general": "The elastic constants, from strained cells in the ground state's own method, give the speeds and the Debye temperature. Cahill's model gives the conductivity of a glass, and Slack's formula a rough one for the crystal, with no scattering calculated and the anharmonicity guessed from Poisson's ratio. In our test on 51 measured crystals, with r²SCAN's elastic constants, Slack's was typically off by a factor of 2.6, either way. The ground state's own program gives the stresses. Our own scripts fit the elastic constants to them, and apply the published formulas."}, "structure": {"cell": {"a": 4.123}, "sites": [["Y", "1a", 0, 0, 0], ["B", "6f", 0.1992, 0.5, 0.5]], "relaxed_in": "vdW-DF2", "starting_structure": "a calculated one from the Materials Project"}, "values": {"longitudinal_sound_speed_of_a_polycrystal_in_km/s": 8.62, "shear_sound_speed_of_a_polycrystal_in_km/s": 4.65, "Debye_mean_of_the_sound_speeds_in_km/s": 4.78, "highest_sound_speed_in_any_direction_in_km/s": 10.9, "lowest_sound_speed_in_any_direction_in_km/s": 3.2, "acoustic_impedance_of_a_polycrystal_in_MRayl": 31.4, "Debye_temperature_from_the_elastic_constants_in_K": 660, "least_lattice_thermal_conductivity_at_300_K_by_Cahill's_model_in_W/(m_K)": 1.53, "lattice_thermal_conductivity_at_300_K_by_Slack's_formula_in_W/(m_K)": null}, "notes_on_the_results": {"notes": ["Sound, from the elastic constants by VASP's vdW-DF2: in a polycrystal 8.62 km/s lengthwise and 4.65 in shear, from a bulk modulus of 165 GPa, a shear modulus of 78.9 GPa and a density of 3.64 g/cm³. Its acoustic impedance is 31.4 MRayl.", "The three waves' speeds in km/s are 10.90, 3.20 and 3.20 along a. Over all directions they range from 3.20 to 10.90.", "Debye temperature: 660 K, from a mean speed of 4.78 km/s, which is over the single crystal's directions and weights the slowest waves most.", "Cahill's model gives 1.53 W/(m K) at 300 K for the conductivity that its lattice would have as a glass, which is roughly the least that it could have.", "In vdW-DF2 it is a metal, whose electrons carry and scatter heat, so Slack's estimate is left out."]}, "run_times": {"this_calculation": ["The learned potential PET-OMat, finite-difference Hessian to precondition DFT's relaxation, 2 runs (7 atoms): 5 s each on 4 vCPUs (AMD EPYC).", "VASP, vdW-DF2 relaxation in a fixed cell for the elastic constants, 2 runs (7 atoms, 17×17×17 k-mesh): 5.5 min (3 steps) and 6.7 min (4 steps) on 16 vCPUs.", "Together these used 3.3 vCPU-hours."]}}